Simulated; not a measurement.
{"formula": "Sc3Zr", "space_group": "P2_1/m", "property": "magnetic ground state among collinear orders", "method": {"name": "r²SCAN", "program": "dft", "known_error": "On metals with no moment on V to Ni or in an f shell in our tests, it told rightly whether a magnet has a net moment or is an antiferromagnet in 4 of 7, gave moments to 7 of 18 that have no magnetic order, and made weak magnets' moments several times too large. Its competing phases and elements may have used any of our builds. Put on one zero, their energies agreed within 0.13 meV per atom in nine of ten, but about one magnetic run in fifty ended in another state."}, "notes": ["The moments are spins alone, and a site's is that within a sphere whose radius is about 0.4 of its atom's shortest bond.", "A label such as Sc1 counts that element's sites, in the structure's order.", "r²SCAN can give a metal moments that are too large, or that the real one lacks, and can choose the wrong order."], "caution": "Some of these results are doubtful; see the notes after them.", "values": {"magnetic_order": "ferromagnetic", "kind_of_order_is_decided_in_this_method": false, "net_moment_μB_per_formula_unit": 1.65, "magnetisation_T": 0.2, "site_moments_μB": {"Sc1": 0.14, "Sc2": 0.5, "Sc3": 0.33, "Zr": 0.06}, "spin_polarisation_at_fermi_level_percent": -4, "list_of_orders": [{"order": "parallel spins", "energy_meV_per_magnetic_atom": 0}, {"order": "spins opposed in none of the Sc2–Sc3 pairs at 3.24 Å, none of the Sc2–Sc2 pairs at 3.30 Å and all of the Sc3–Sc3 pairs at 5.59 Å", "energy_meV_per_magnetic_atom": 0.3}, {"order": "spins opposed in all of the Sc2–Sc3 pairs at 3.24 Å, none of the Sc2–Sc2 pairs at 3.30 Å and all of the Sc3–Sc3 pairs at 5.59 Å", "energy_meV_per_magnetic_atom": 0.6}]}, "structure": {"cell": {"a": 7.73, "b": 3.28, "c": 7.756, "beta": 94.96}, "sites": [["Sc", "2e", 0.0766, 0.25, 0.1629], ["Sc", "2e", 0.1712, 0.25, 0.5866], ["Sc", "2e", 0.5884, 0.25, 0.6746], ["Zr", "2e", 0.6576, 0.25, 0.0797]], "relaxed_in": "r²SCAN", "starting_structure": "a calculated one from the Alexandria database"}, "ground_state": {"method": "r²SCAN", "program": "dft", "energy_above_hull_meV_per_atom": 9}, "notes_on_the_results": {"notes": ["By their coarse meshes of k-points, the list's energies can be several meV off.", "The polarisation is averaged over about 0.1 eV, and is negative since it favours the minority spin.", "The magnetic order is undecided, since the lowest states are too close to rank with confidence. One of them has opposed spins and no net moment, and the values are for another.", "This is the lowest state found from 21 collinear starts. The list's distances and energies, per magnetic atom, are from rougher runs with fewer k-points, on the structure relaxed from parallel spins. With the two compared states relaxed and with the full k-points, the best other state lies 0.8 meV per magnetic atom higher. The list leaves out further states, from +4.9 up. The atoms that count as magnetic here are 2/3 of the Sc."]}}